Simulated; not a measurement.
{"subject": "Diffusion of one Ag adatom on two layers of pseudomorphic Ag on W(110)", "series": ["Adatoms on two layers of pseudomorphic Ag on W(110), in which the adatom changes", "Ag adatoms on W(110), with a pseudomorphic cap beneath them, in which the cap changes"], "substrate": "The cell has Ag₃₂W₄₈ and one adatom, in 10.95 × 10.95 Å at 109°, and is 24.4 Å high. It was cut from the bcc crystal (a = 3.162 Å in r²SCAN+rVV10), with close-packed rows along x, and its lowest 32 atoms are held. The added element's arrangement is a chosen model, begun on the sites that continue the metal's own stacking, and wasn't compared with others, such as mixed, clustered or misfitted ones. The clean slab was relaxed in each semilocal method, also from one random shake, after which it distorted by up to 0.55 Å in r²SCAN+rVV10 (which lowers the cell by 0.06 eV). Each method keeps its own lowest structure, and the others' began from r²SCAN+rVV10's. The lowest site's slab was also relaxed without its adatom. That found nothing lower in r²SCAN+rVV10, PBEsol and RPBE, though in r²SCAN+rVV10 and PBEsol the whole top layer has moved with the adatom on it, which may depend on the cell's size. No other reconstruction was tried, whatever the real face does.", "method": {"r²SCAN+rVV10": "Plane-wave PAW in the DFT code, with a cutoff of 450 eV (the middle of a smooth one), 3 × 3 k-points centred on Γ, Gaussian smearing of 0.15 eV extrapolated to zero, and a dipole correction. Sites and saddles were run without spin, unless a test of each found a lower magnetic state. Each site and saddle is converged to 0.03 eV/Å on DFT's own forces, and each saddle's DFT curvature along its path is negative or nearly zero, unless a doubt says otherwise. Forces had an SCF tolerance of 1e-6 eV an atom, which is looser than the default. Each energy had the default, and the program's search for lower electronic states.", "PBEsol": "Converged in the same way at its own lattice constant (-0.2%), with a cutoff of 420 eV. Its points began at r²SCAN+rVV10's, and it had no search of its own for other sites or paths.", "RPBE": "Converged in the same way at its own lattice constant (+1.1%), with a cutoff of 420 eV. r²SCAN+rVV10's points didn't give its barriers, so it had a search of its own, from those paths.", "search": "The learned potential PET-MAD-S v1.6.0 and then PET-OMAD-S v1.0.0, corrected to this case's 36 r²SCAN+rVV10 points, proposed the structures. From 9 unlike places it found 2 sites and traced 8 paths between sites, and 4 exchanges with one surface atom, of which DFT followed the lowest if it came within about 0.6 eV of the hops. Every energy here is DFT's, but which sites a saddle joins, and the stability of each point in other directions, rest on that corrected potential. An exchange that DFT didn't follow can still end far below the adatom's lowest site.", "left_out": "The energies have no zero-point or thermal part, and no spin–orbit coupling. The cell is neutral, and the surface has no defects but those named."}, "known_errors": ["No measurement on a strained, capped, alloyed or partly covered metal was compared. Against 87 measured barriers on flat faces, mostly of metals, r²SCAN+rVV10's median error is 26% (0.08 eV), more often too high than too low, which misses our mark of 20%. Between cases that share an adatom or a substrate and differ by over 0.1 eV, it has the right order in 169 of 186 pairs, with a mean error of 47% of the mean difference. The measurements have errors too, and those of different laboratories sometimes differ severalfold. On the 67 that all three have, the median errors are 25% in r²SCAN+rVV10, 26% in PBEsol and 19% in RPBE.", "Against 26 measured adsorption energies of metal atoms, nearly all on metals, r²SCAN+rVV10's median error is 26% (0.53 eV; always guessing the measured median gives 15%), and it binds too strongly in 21. That misses our mark of 10%.", "A harder search from other starts, begun on another potential, was made for 24 random cases of this sort. It changed none of 31 barriers by over 0.03 eV, and 2 more had a value in only one of the searches. Rearranged structures are only met by chance, and it met one over 0.1 eV below the usual search's lowest in 1 of those cases. In one its lowest site was 1.6 eV (20%) higher.", "In 15 random cases on flat metals, two more layers with a finer k-mesh and more vacuum changed barriers by a mean of 0.01 eV (2% of their mean size) and at most 0.03 eV, and adsorption energies by a mean of 0.04 eV (1% or less of their mean size) and at most 0.14 eV. In 1 case the larger cell gave no barrier. In one more the two cells' lowest sites were unlike structures, 2.8 eV apart.", "In 11 random cases on flat metals, a wider cell changed barriers by a mean of 0.01 eV (3% of their mean size) and at most 0.07 eV, and adsorption energies by a mean of 0.04 eV (1% of their mean size) and at most 0.11 eV. In one more the two cells' lowest sites were unlike structures, 1.1 eV apart."], "meanings": "An adsorption energy is from the clean slab and the free atom, and is negative where the atom binds. A barrier for hopping is the highest saddle on the lowest route that was found from the adatom's lowest site to a copy of it, less that site's energy. A structure counts as rearranged, and not as a site, if an atom of the slab has left its place, or if the adatom lies over 2 Å below where it would touch the slab from above (by covalent radii). In an exchange the adatom takes a surface atom's place, and that atom becomes the adatom. Its barrier also counts from the lowest site.", "doubts": ["Some of these results are doubtful; see the notes after them."], "energies_eV": {"barrier for hopping, in the easiest direction": {"r²SCAN+rVV10": 0.251, "PBEsol": 0.278}, "barrier for exchange with a surface atom": {"RPBE": 0.522}, "adsorption energy": {"r²SCAN+rVV10": -2.542, "PBEsol": -2.461, "RPBE": -1.673}}, "not_found": ["The barrier for hopping in the easiest direction isn't given in RPBE, as RPBE's lowest route slides a whole endless row of the surface, which only so small a cell allows. That route's top lies 0.12 eV above the site."], "agreement_between_methods": ["The barrier for hopping spans 0.027 eV among these 2 methods, or 10% of their mean size.", "The adsorption energy spans 0.869 eV among these 3 methods, or 39% of their mean size.", "They agree on the sign of each energy that more than one of them gives."], "rates_per_second": {"about": "At 25, 100, 250 and 400 °C, for crossing one copy of that saddle from the site that its barrier counts from, by transition-state theory with no tunnelling or recrossing. Every method takes r²SCAN+rVV10's prefactors, which treat the adatom alone, on a held slab, as a quantum harmonic oscillator. The prefactors haven't been checked against measurements, and an error of 0.1 eV in a barrier changes a rate 49-fold at 25 °C and 5.6-fold at 400 °C.", "hopping, in the easiest direction": {"prefactor": "1.9e12, 1.9e12, 1.9e12, 1.9e12 (from vibrations of 1.9, 2.3 and 3.5 THz at the site, and 2.1 and 3.8 THz across the saddle)", "r²SCAN+rVV10": "1.1e8, 7.9e8, 7.4e9, 2.6e10", "PBEsol": "3.9e7, 3.4e8, 4.1e9, 1.6e10", "fastest_over_slowest": "2.9, 2.3, 1.8, 1.6"}, "exchange with a surface atom": {"prefactor": "1.9e12, 1.9e12, 1.9e12, 1.9e12 (assumed to be that for hopping in the easiest direction, so these rates may be tenfold off or more)", "RPBE": "2.9e3, 1.7e5, 1.8e7, 2.4e8"}}, "routes_in_r²SCAN+rVV10": {"barrier for hopping, in the easiest direction": "Routes of this height span the whole plane. On the corrected potential one of them has 2 moves, of 1.2 and 1.9 Å, and advances by (2.7, 0.0) Å."}, "sites_and_saddles_in_r²SCAN+rVV10": {"lowest site": {"nearest_neighbours_A": "2 Ag at 2.73, 1 Ag at 2.80, 1 Ag at 2.81", "height_over_the_clean_slab's_outermost_atom_A": 2.01, "most_displaced_atom_of_the_slab": "Ag, by 1.39 Å, with its neighbours 1 Ag at 2.74, 1 Ag at 2.75, 1 Ag at 2.76, 1 Ag at 2.78, 1 Ag at 2.81, 1 Ag at 2.83, 1 Ag at 2.93, 1 Ag at 2.97, 1 Ag at 2.98 Å", "adatom's_Bader_charge_e": -0.02, "adatom's_Hirshfeld_moment_muB": 0.0, "change_in_the_work_function_eV": -0.08, "atoms_around_the_adatom_A": "Ag 0.00 0.00 0.00; Ag -0.83 -1.61 -2.04; Ag 0.98 1.66 -1.94; Ag -1.70 1.01 -1.99; Ag 1.84 -0.95 -1.90; Ag 0.35 -0.11 -4.28; Ag -3.59 -1.37 -2.00"}, "saddle of the hop": {"energy_over_the_lowest_site_eV": 0.251, "place": "a short bridge", "nearest_neighbours_A": "2 Ag at 2.66", "height_over_the_clean_slab's_outermost_atom_A": 2.17, "most_displaced_atom_of_the_slab": "Ag, by 0.21 Å", "adatom's_Bader_charge_e": -0.01, "adatom's_Hirshfeld_moment_muB": 0.0, "change_in_the_work_function_eV": -0.13, "adatom's_rough_share_of_the_motion_along_the_path": 0.93, "atoms_around_the_adatom_A": "Ag 0.00 0.00 0.00; Ag -0.54 1.28 -2.27; Ag 0.56 -1.33 -2.23; Ag 2.18 1.12 -2.05; Ag -2.16 -1.23 -2.04; Ag -3.28 1.27 -2.16; Ag 3.30 -1.39 -2.12"}, "other site 1": {"energy_over_the_lowest_site_eV": 0.0, "place": "a long bridge (the lattice's own site)", "nearest_neighbours_A": "2 Ag at 2.73, 1 Ag at 2.80, 1 Ag at 2.81", "height_over_the_clean_slab's_outermost_atom_A": 2.01, "most_displaced_atom_of_the_slab": "Ag, by 0.40 Å", "adatom's_Bader_charge_e": -0.02, "adatom's_Hirshfeld_moment_muB": 0.0, "change_in_the_work_function_eV": -0.08, "atoms_around_the_adatom_A": "Ag 0.00 0.00 0.00; Ag 0.84 1.61 -2.04; Ag -0.98 -1.66 -1.94; Ag 1.70 -1.01 -1.98; Ag -1.84 0.96 -1.89; Ag -0.35 0.11 -4.28; Ag 3.59 1.37 -1.99"}}, "in_the_other_searches": {"RPBE": {"lowest site": {"place": "a long bridge (the lattice's own site)", "nearest_neighbours_A": "3 Ag at 2.86, 1 Ag at 2.87", "size_of_the_adatom's_moment_muB": 0.0}, "saddle of the easiest hop": {"nearest_neighbours_A": "1 Ag at 2.79, 1 Ag at 2.83, 1 Ag at 2.85", "size_of_the_adatom's_moment_muB": 0.0}}}, "clean_surface": {"work_function_eV": {"r²SCAN+rVV10": 4.32, "PBEsol": 4.43, "RPBE": 4.14}, "top_layer's_d_band_centre_from_the_Fermi_level_eV": {"r²SCAN+rVV10": {"Ag": -4.45}}}, "free_atom": {"moment_muB": {"r²SCAN+rVV10": 1.0, "PBEsol": 1.0, "RPBE": 1.0}}, "notes_on_the_results": {"doubts": ["At the lowest site one of the slab's atoms has moved by 1.4 Å, so the adatom is partly embedded or the surface has buckled under it.", "At the lowest site an atom far from the adatom has moved by 1.2 Å, so its energy probably depends on the cell's size."]}, "run_times": ["r²SCAN+rVV10 relaxation of a bulk metal in the DFT code (1 atoms): 9 s on 8 vCPUs (AMD EPYC).", "r²SCAN+rVV10 relaxation of a clean slab (80 atoms): 688 s on 16 vCPUs (AMD EPYC).", "search for sites and paths on the learned potential PET-MAD-S v1.6.0 (81 atoms): 2,410 s on 8 vCPUs (AMD EPYC).", "r²SCAN+rVV10 single points that steer the search in the DFT code, 6 runs (81 atoms): 169 to 715 s each on 16 vCPUs (AMD EPYC, Intel Xeon).", "search for sites and paths on the learned potential PET-OMAD-S v1.0.0, corrected to the DFT points so far, 4 runs (81 atoms): 416 to 1,625 s each on 16 vCPUs (AMD EPYC, Intel Xeon).", "search for sites and paths on the learned potential PET-OMAD-S v1.0.0, corrected to the DFT points so far, 8 runs (81 atoms): 364 to 2,769 s each on 8 vCPUs (AMD EPYC, Intel Xeon).", "r²SCAN+rVV10 points that settle a minimum, and its search for lower states, in the DFT code, 2 runs (81 atoms): 641 to 1,209 s each on 16 vCPUs (AMD EPYC, Intel Xeon).", "r²SCAN+rVV10 points that settle a saddle, and its search for lower states, in the DFT code, 2 runs (81 atoms): 1,284 to 2,059 s each on 16 vCPUs (Intel Xeon, Intel Xeon 6975P-C).", "r²SCAN+rVV10 single point of a clean slab, with the search for lower states, in the DFT code (80 atoms): 602 s on 16 vCPUs (AMD EPYC).", "r²SCAN+rVV10 states of a free atom in the DFT code (1 atoms): 28 s on 8 vCPUs (AMD EPYC).", "r²SCAN+rVV10 single points for the adatom's vibrations in the DFT code, 2 runs (81 atoms): 313 to 534 s each on 16 vCPUs (Intel Xeon).", "PBEsol relaxation of a bulk metal in the DFT code (1 atoms): 8 s on 8 vCPUs (AMD EPYC).", "PBEsol relaxation of a clean slab, 2 runs (80 atoms): 49 to 289 s each on 16 vCPUs (AMD EPYC).", "PBEsol single point of a clean slab, with the search for lower states, in the DFT code (80 atoms): 658 s on 16 vCPUs (Intel Xeon).", "PBEsol states of a free atom in the DFT code (1 atoms): 9 s on 8 vCPUs (AMD EPYC).", "PBEsol points that settle a saddle, and its search for lower states, in the DFT code (81 atoms): 1,274 s on 16 vCPUs (Intel Xeon).", "PBEsol points that settle a minimum, and its search for lower states, in the DFT code, 2 runs (81 atoms): 431 to 755 s each on 16 vCPUs (Intel Xeon, Intel Xeon Platinum 8488C).", "RPBE relaxation of a bulk metal in the DFT code (1 atoms): 7 s on 8 vCPUs (AMD EPYC).", "RPBE relaxation of a clean slab, 2 runs (80 atoms): 112 to 458 s each on 16 vCPUs (AMD EPYC).", "RPBE single point of a clean slab, with the search for lower states, in the DFT code (80 atoms): 1,004 s on 16 vCPUs (Intel Xeon).", "RPBE states of a free atom in the DFT code (1 atoms): 10 s on 8 vCPUs (AMD EPYC).", "RPBE points that settle a saddle, and its search for lower states, in the DFT code, 10 runs (81 atoms): 181 to 3,091 s each on 16 vCPUs (AMD EPYC, AMD EPYC 9755, Intel Xeon).", "RPBE points that settle a minimum, and its search for lower states, in the DFT code, 7 runs (81 atoms): 424 to 1,695 s each on 16 vCPUs (AMD EPYC, AMD EPYC 9755, Intel Xeon).", "search for sites and paths on the learned potential PET-OMat-S v1.0.0, corrected to the DFT points so far, 12 runs (81 atoms): 326 to 1,378 s each on 8 vCPUs (AMD EPYC, Intel Xeon).", "RPBE single points that steer the search in the DFT code, 7 runs (81 atoms): 83 to 434 s each on 16 vCPUs (AMD EPYC, Intel Xeon, Intel Xeon Platinum 8488C).", "RPBE points that settle a minimum, and its search for lower states, in the DFT code, 7 runs (81 atoms): 28 to 41 s each on one H100.", "RPBE single points that steer the search in the DFT code, 14 runs (81 atoms): 10 to 23 s each on one H100.", "RPBE points that settle a saddle, and its search for lower states, in the DFT code, 9 runs (81 atoms): 31 to 42 s each on one H100.", "r²SCAN+rVV10 points that settle a minimum, and its search for lower states, in the DFT code, 2 runs (81 atoms): 52 to 56 s each on one H100.", "r²SCAN+rVV10 single points for the adatom's vibrations in the DFT code, 2 runs (81 atoms): 24 to 25 s each on one H100.", "PBEsol points that settle a saddle, and its search for lower states, in the DFT code (81 atoms): 41 s on one H100.", "PBEsol points that settle a minimum, and its search for lower states, in the DFT code, 2 runs (81 atoms): 35 to 52 s each on one H100.", "search for sites and paths on the learned potential PET-OMat-S v1.0.0, corrected to the DFT points so far, 4 runs (81 atoms): 236 to 1,045 s each on 16 vCPUs (AMD EPYC, Intel Xeon).", "r²SCAN+rVV10 relaxation of a clean slab (80 atoms): 18 s on one H100.", "r²SCAN+rVV10 single point of a clean slab, with the search for lower states, in the DFT code (80 atoms): 45 s on one H100.", "PBEsol relaxation of a clean slab (80 atoms): 14 s on one H100.", "PBEsol single point of a clean slab, with the search for lower states, in the DFT code (80 atoms): 22 s on one H100.", "RPBE relaxation of a clean slab (80 atoms): 15 s on one H100.", "RPBE single point of a clean slab, with the search for lower states, in the DFT code (80 atoms): 28 s on one H100."]}